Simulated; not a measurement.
{"reaction": "PMe2(iPr) → PMe2 + iPr", "what": "Loss of iPr from isopropyldimethylphosphine as a radical, in the gas", "ligands": {"Me": "methyl", "iPr": "isopropyl"}, "about": "Each species is calculated as one uncharged molecule in vacuum, in its lowest form found, whatever its form in a real solid, liquid or vapour. Molecules are chosen to fill series, and some have never been made.", "series": ["Loss of iPr from MMe2(iPr) as a radical, in the gas", "Loss of X from PMe2X as a radical, in the gas", "Loss of iPr from P(iPr)Z2 as a radical, in the gas"], "method": {"program": "The DFT code, in Gaussian basis sets, with all electrons and scalar relativity (X2C).", "structures": "Shapes, conformers and spins were searched with the learned potential OrbMol-v2. The lowest few of each spin were then relaxed in PBE0-D3(BJ), which also gave the harmonic vibrations. That used x2c-TZVPPall on C and H, and the energies' basis on other atoms.", "energies": "Single points on those structures, each with a search for lower electronic states, in x2c-TZVPPall (quadruple zeta from K on) with added diffuse functions, and with no counterpoise correction. Open shells are unrestricted, and so is a singlet where that lowers it. Each species has the spin that is lowest in ωB97M-V, which is the main method. ωB97M(2) is a double hybrid.", "CCSD(T)": "On restricted Hartree–Fock orbitals, in x2c-TZVPPall, plus MP2's change on going to x2c-QZVPPall with added diffuse functions. Hf to Hg instead have cc-pwCVTZ-PP and cc-pwCVQZ-PP, with core potentials. The valence is correlated, with any shells just under it, and the rest is frozen. It isn't extrapolated to a complete basis.", "thermal_terms": "An ideal gas at 1 bar, of rigid rotors with PBE0-D3(BJ)'s unscaled harmonic vibrations. The entropy of modes under about 100 cm⁻¹ is damped by Grimme's formula. Only one conformer counts, so entropies and free energies of floppy molecules are rough. All the methods share these terms, and the spin–orbit shift.", "charges_and_bond_orders": "Intrinsic charges and spin populations come from the DFT code's own form of intrinsic atomic orbitals, and bond orders are Wiberg–Mayer indices in similar orbitals.", "spin_orbit_coupling": "Only degenerate radicals' first-order lowering is counted, from their PBE0 orbitals, or for a free atom from the DFT code's built-in PBE atom."}, "check_against_measurements": "On 36 measured main-group bond enthalpies (nearly all to H, halogens or alkyls, and none of them to Ga or In), ωB97M-V is off by a mean of 10 kJ/mol (3.1%), and passes the marks that were set beforehand. Its changes between like molecules are 18% off, and 40 of the 40 clear ones have the right sign. The other methods' mean errors are PBE0-D3(BJ) 4.7% on 39, r²SCAN-D4 5.4% on 39, ωB97M(2) 3.3%, CCSD(T) 3.3% on 38. Cases that the two ωB97M functionals were probably fitted to don't count for those.", "check_of_the_search": "Of 139 random reactions that were searched again, with 2.5 times the effort and other random starts, 0 of 263 species and 2 of 32 saddles came out over 4 kJ/mol lower. The largest fall in a barrier was 41 kJ/mol (13%). The reaction enthalpies moved by a mean of 0.1 kJ/mol (0.04%). That leaves out 1 whose repeat hadn't ended.", "products_less_reactants": {"enthalpy_at_298_K_kJ_per_mol": {"ωB97M-V": 290.9, "PBE0-D3(BJ)": 273.0, "r²SCAN-D4": 254.4, "ωB97M(2)": 296.8, "CCSD(T)": 290.4}, "agreement": "The 5 values agree on its sign. They span 42 kJ/mol, or 15% of ωB97M-V's.", "its_parts_kJ_per_mol": {"ωB97M-V electronic energy": 306.9, "spin–orbit shift": 0.0, "PBE0-D3(BJ) zero-point energy": -20.9, "heating to 298 K": 4.9}, "PBE0-D3(BJ)_entropy_at_298_K_J_per_mol_K": 200, "ωB97M-V_Gibbs_energy_at_1_bar_kJ_per_mol": {"298 K": 231, "500 K": 191, "700 K": 151}, "D3(BJ)_dispersion's_part_of_PBE0's_value_kJ_per_mol": 15.9}, "the_broken_bond_in_PBE0-D3(BJ)": {"ligand": "iPr", "distances_Å": {"P–C": 1.859}, "bond_order": 0.94, "relaxed_force_constant_N_per_m": 265, "ligand's_intrinsic_charge_e": -0.17, "ligand's_Bader_charge_e": -0.47, "electronic_energy_to_part_the_unrelaxed_fragments_kJ_per_mol": 324, "their_relaxation_afterwards_kJ_per_mol": {"the rest": -1, "the ligand": -35}}, "ceilings_on_the_rate": {"method": "A rough ceiling, as no path was searched: the equilibrium constant, times the rate at which the two products would rejoin if every collision of hard spheres 5 Å across did so, and at most kT/h. A barrier to rejoining, a change of spin or the need to line up makes the real rate lower, perhaps by powers of ten. It's the forward rate alone, in the high-pressure limit, so a small molecule at a reactor's pressure can be far slower, and a surface far faster. The rates aren't checked against measurements, and an error of 10 kJ/mol changes one 8-fold at 300 °C. The methods share their entropies, whose error can be tenfold too, and isn't in the spread.", "200 °C": {"log10_of_the_rate_per_s": {"ωB97M-V": -11.8, "PBE0-D3(BJ)": -9.8, "r²SCAN-D4": -7.7, "ωB97M(2)": -12.4, "CCSD(T)": -11.7}, "spread_across_methods_in_powers_of_ten": 4.7, "in_ωB97M-V": {"set_by": "the products' parting", "ΔH_kJ_per_mol": 291, "log10_of_the_prefactor_of_exp(−ΔH/RT)_per_s": 20.3}}, "300 °C": {"log10_of_the_rate_per_s": {"ωB97M-V": -6.2, "PBE0-D3(BJ)": -4.6, "r²SCAN-D4": -2.9, "ωB97M(2)": -6.7, "CCSD(T)": -6.2}, "spread_across_methods_in_powers_of_ten": 3.9, "in_ωB97M-V": {"set_by": "the products' parting", "ΔH_kJ_per_mol": 290, "log10_of_the_prefactor_of_exp(−ΔH/RT)_per_s": 20.2}}, "400 °C": {"log10_of_the_rate_per_s": {"ωB97M-V": -2.3, "PBE0-D3(BJ)": -0.9, "r²SCAN-D4": 0.5, "ωB97M(2)": -2.8, "CCSD(T)": -2.3}, "spread_across_methods_in_powers_of_ten": 3.3, "in_ωB97M-V": {"set_by": "the products' parting", "ΔH_kJ_per_mol": 289, "log10_of_the_prefactor_of_exp(−ΔH/RT)_per_s": 20.1}}}, "species": [{"species": "PMe2(iPr)", "name": "isopropyldimethylphosphine", "formula": "C5H13P", "spin": "singlet", "starts_relaxed": {"by the learned potential": 24, "by DFT, until clearly higher": 2}, "in_PBE0-D3(BJ)": {"bonds_to_the_centre": [{"ligand": "Me", "count": 2, "distances_Å": {"P–C": 1.841}, "bond_order": 0.98, "relaxed_force_constant_N_per_m": 289, "ligand's_intrinsic_charge_e": -0.19}, {"ligand": "iPr", "count": 1, "distances_Å": {"P–C": 1.859}, "bond_order": 0.94, "relaxed_force_constant_N_per_m": 265, "ligand's_intrinsic_charge_e": -0.17}], "angles_degrees": {"C–P–C": [98, 100]}, "centre's_charge_e": {"intrinsic": 0.54, "Bader": 1.51}, "dipole_moment_D": 1.34, "highest_filled_level_eV": -6.28, "orbital_gap_eV": 6.11, "zero_point_energy_kJ_per_mol": 445.0, "entropy_at_298_K_J_per_mol_K": 380, "strongest_harmonic_infrared_bands_[cm⁻¹,km/mol]": [[956, 23], [3014, 23], [3037, 99], [3107, 44], [3124, 70]], "atoms_Å": "P 0.000 0.000 0.000; C 0.991 0.190 1.540; H 1.164 1.240 1.793; H 0.456 -0.286 2.363; H 1.951 -0.315 1.437; C -1.447 1.032 0.481; H -1.152 2.040 0.787; H -2.153 1.102 -0.347; H -1.962 0.549 1.312; C 0.096 1.418 -2.389; C 0.895 1.189 -1.113; C 2.286 0.662 -1.437; H 0.633 2.092 -3.061; H -0.064 0.476 -2.920; H -0.881 1.861 -2.190; H 0.988 2.140 -0.573; H 2.226 -0.314 -1.924; H 2.804 1.342 -2.118; H 2.904 0.554 -0.545"}}, {"species": "PMe2", "name": "dimethylphosphorus", "formula": "C2H6P", "spin": "doublet", "⟨S²⟩_in_ωB97M-V": 0.753, "starts_relaxed": {"by the learned potential": 16, "by DFT, until clearly higher": 1}, "in_PBE0-D3(BJ)": {"bonds_to_the_centre": [{"ligand": "Me", "count": 2, "distances_Å": {"P–C": 1.839}, "bond_order": 1.02, "relaxed_force_constant_N_per_m": 285, "ligand's_intrinsic_charge_e": -0.17}], "angles_degrees": {"C–P–C": [98]}, "centre's_charge_e": {"intrinsic": 0.34, "Bader": 1.01}, "centre's_intrinsic_spin_population": 0.97, "dipole_moment_D": 1.52, "highest_filled_level_eV": -5.94, "orbital_gap_eV": 3.81, "zero_point_energy_kJ_per_mol": 193.1, "entropy_at_298_K_J_per_mol_K": 293, "strongest_harmonic_infrared_bands_[cm⁻¹,km/mol]": [[718, 21], [967, 27], [1459, 22], [3030, 22], [3103, 15]], "atoms_Å": "P 0.000 0.000 0.000; C 0.549 -0.385 -1.713; H -0.306 -0.633 -2.349; H 1.062 0.476 -2.142; H 1.233 -1.237 -1.720; C -0.792 -1.613 0.393; H -1.197 -1.593 1.405; H -0.068 -2.429 0.323; H -1.608 -1.826 -0.304"}}, {"species": "iPr", "name": "isopropyl radical", "formula": "C3H7", "smiles": "C[CH]C", "spin": "doublet", "⟨S²⟩_in_ωB97M-V": 0.754}], "run_times": ["search over shapes, conformers and spins, with the learned potential OrbMol-v2, 3 runs (9 to 19 atoms): 12 to 36 s each on 4 vCPUs (AMD EPYC, Intel Xeon).", "PBE0-D3(BJ) relaxations and vibrations, in the DFT code (19 atoms): 86 s on 8 vCPUs (AMD EPYC).", "single points in four functionals, with PBE0's charges and bond orders, in the DFT code (19 atoms): 76 s on 8 vCPUs (AMD EPYC).", "PBE0-D3(BJ) relaxations and vibrations, in the DFT code, 2 runs (9 to 10 atoms): 15 to 53 s each on 4 vCPUs (AMD EPYC).", "single points in four functionals, with PBE0's charges and bond orders, in the DFT code, 2 runs (9 to 10 atoms): 28 to 57 s each on 4 vCPUs (AMD EPYC).", "CCSD(T) in a triple-zeta basis, and MP2 in a quadruple-zeta one, in the DFT code (19 atoms): 167 s on 16 vCPUs (AMD EPYC).", "CCSD(T) in a triple-zeta basis, and MP2 in a quadruple-zeta one, in the DFT code, 2 runs (9 to 10 atoms): 24 to 36 s each on 8 vCPUs (AMD EPYC).", "PBE0-D3(BJ) single points of the two unrelaxed fragments, in the DFT code (9 atoms): 7 s on 4 vCPUs (AMD EPYC)."]}